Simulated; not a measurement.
{"formula": "MgNiFe4O8", "space_group": "C2/m", "property": "magnetic ordering temperature, exchange couplings and magnons", "method": {"name": "r²SCAN linear response, with a classical Monte Carlo", "program": "The DFT code and UppASD 6.0.2"}, "notes": ["The spins are turned slightly, with all the electrons free to relax, and the energy is mapped on E = −Σ J e·e over pairs of unit vectors, so a positive J favours parallel spins.", "In a ferrimagnet the Curie–Weiss temperature describes only the susceptibility far above the transition, and says little about the transition itself.", "The response leaves out the U with which the crystal was relaxed.", "The Curie–Weiss temperature is much rougher than an ordering temperature, and can have the wrong sign where couplings compete.", "A coupling's neighbours are the number of such pairs that an atom of its first site has, on average.", "An element's sites are numbered as they come in the structure.", "The remaining notes are on the crystal's structure and ground state.", "In our tests on oxides, the gap in r²SCAN with a U missed measured ones by 0.5 eV on average, and was about as often too wide as too narrow.", "r²SCAN+U can choose the wrong magnetic order, or give one to a crystal that really has none."], "values": {"curie_temperature_K": 714, "mean_field_temperature_K": 992, "curie_weiss_temperature_K": -1100, "model_keeps_the_order": true, "magnon_bandwidth_meV": 145, "spin_wave_stiffness_meV_Å2": 2090, "exchange_stiffness_pJ_per_m": 11, "mean_spins_with_what_they_induce_μB": {"Ni": 1.85, "Fe1": 4.72, "Fe2": 4.64}, "chief_couplings": [{"pair": "Ni–Fe1", "distance_Å": 2.95, "neighbours": 4, "spins": "parallel", "J_meV": 4.4}, {"pair": "Fe1–Fe1", "distance_Å": 2.97, "neighbours": 2, "spins": "parallel", "J_meV": -6.2}, {"pair": "Fe1–Fe2", "distance_Å": 3.43, "neighbours": 2, "spins": "opposed", "J_meV": -49.9}, {"pair": "Fe1–Fe2", "distance_Å": 3.46, "neighbours": 2, "spins": "opposed", "J_meV": -39.9}, {"pair": "Fe1–Fe2", "distance_Å": 3.49, "neighbours": 2, "spins": "opposed", "J_meV": -39.0}, {"pair": "Ni–Fe2", "distance_Å": 3.46, "neighbours": 4, "spins": "opposed", "J_meV": -20.5}, {"pair": "Ni–Fe2", "distance_Å": 3.52, "neighbours": 2, "spins": "opposed", "J_meV": -19.4}]}, "structure": {"cell": {"a": 10.187, "b": 5.934, "c": 5.905, "beta": 124.88}, "sites": [["Mg", "2a", 0, 0, 0], ["Ni", "2c", 0, 0, 0.5], ["Fe", "4f", 0.25, 0.25, 0.5], ["Fe", "4i", 0.3799, 0, 0.1308], ["O", "4i", 0.2472, 0, 0.2627], ["O", "4i", 0.2486, 0, 0.7366], ["O", "8j", 0.0107, 0.2413, 0.2612]], "relaxed_in": "r²SCAN+U (U = 2.4 eV on Ni and 2.5 eV on Fe)", "starting_structure": "a calculated one from the Materials Project"}, "ground_state": {"method": "r²SCAN+U", "program": "dft", "energy_above_hull_meV_per_atom": 1, "magnetic_order": "ferrimagnetic"}, "notes_on_the_results": {"notes": ["In this calculation it is an insulator. The moment on O2 (0.11 μB) counts as induced, and not as a spin. Induced moments are by Hirshfeld's partitioning.", "All of one atom's couplings add up to: Ni +129, Fe1 +247, Fe2 +297 meV. In such a sum each counts as positive where it favours this order. The model fades them out between 7 and 14 Å, and each sum is of the faded ones, though the chief couplings are given whole. In the model, parallel spins lie 253 meV per spin above this order, with the structure held.", "In the model this order is stable against every small turn, so no spiral, canting or other order lies lower.", "The magnons are from linear spin-wave theory without anisotropy. Their stiffness is the geometric mean of three principal values that run from 1500 to 2800 meV Å².", "The response is on a k-mesh of 216 points, with a smearing of 0.05 eV.", "With the same couplings, quantum spins that all had one S would have mean-field and Curie–Weiss temperatures (S + 1)/S times as large as these classical ones. But the model's moments differ in size, and if the real spins do too, no such factor holds.", "For Cr, Mn, Fe and Ni, r²SCAN's couplings are usually too strong (judging by Alaei et al., arXiv:2504.15764). Classical spins order too low, which partly hides that in the temperature."]}, "run_times": {"this_property": ["r²SCAN single point (14 atoms, 5×5×5 k-mesh, spin-polarised, light settings): 16 s on 4 vCPUs (AMD EPYC).", "r²SCAN single point with exchange couplings (14 atoms, 6×6×6 k-mesh, spin-polarised): 2.8 min on 16 vCPUs (Intel Xeon).", "UppASD, classical Heisenberg Monte Carlo temperature scan with the model's ground state and spin waves (5 spins and 1,001 couplings per cell, supercells of some thousands of spins): 3.3 min on 2 vCPUs (AMD EPYC).", "Together these used 53 vCPU-minutes."]}}